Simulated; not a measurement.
{"formula": "Zn2MoO4(SeO3)", "space_group": "P2_1", "property": "the gap in a hybrid that is tuned to an exact condition in this crystal", "method": {"name": "an optimally tuned hybrid, starting from the crystal as relaxed in r²SCAN", "program": "Our DFT code; Quantum ESPRESSO 7.5 and the patched development version 8.0dev_s227 for the tuning; Wannier90 4.0.3", "run_in": "an optimally tuned hybrid with spin–orbit coupling", "in_general": "It is a PBE-based variant of Wing et al.'s hybrid (arXiv:2012.03278). Exact exchange has a share 1/ε∞ at long range. At short range it is tuned until removing an electron from a valence Wannier function costs its level's depth. Elements beyond Ni bring spin–orbit coupling. On 16 simple solids' measured cells, ours missed measured gaps by 0.13 eV on average, 0.4 at worst, allowing for omitted zero-point motion. Quantum ESPRESSO gives the energies, Wannier90 the function, pydefect the images' term and our DFT code the bands. Our own scripts find the share and the function's level and spread, and take spin–orbit coupling and off-mesh edges from a simpler hybrid.", "caveats": ["With r²SCAN's permittivity in place of a hybrid's, this version's gaps lay 0.1 eV under the published method's on average in 16 solids, and 0.3 eV under at most."]}, "notes": ["The crystal as relaxed in r²SCAN was calculated, with no atom moved, in a hybrid based on PBE whose share of exact exchange changes smoothly with the distance between electrons, from one value to another, and is half-way at 1.3 Å. That distance, set by a range parameter of 0.2 per bohr, is held fixed. Quantum ESPRESSO and Wannier90 tuned the share, and our DFT code gave the bands.", "This is the gap of a rigid lattice. Zero-point motion narrows MgO's by 0.5 eV and LiF's by 1.2 (Miglio et al., arXiv:2011.12765; Engel et al., arXiv:2205.04265)."], "structure": {"cell": {"a": 5.146, "b": 8.321, "c": 7.228, "beta": 98.66}, "sites": [["Zn", "2a", 0.0345, 0, 0.2726], ["Zn", "2a", 0.4394, 0.1767, 0.9853], ["Mo", "2a", 0.4272, 0.665, 0.4836], ["Se", "2a", 0.0391, 0.8783, 0.8854], ["O", "2a", 0.1664, 0.3426, 0.9512], ["O", "2a", 0.2043, 0.6993, 0.8799], ["O", "2a", 0.2206, 0.514, 0.5517], ["O", "2a", 0.2522, 0.846, 0.4498], ["O", "2a", 0.2594, 0.9773, 0.0489], ["O", "2a", 0.2946, 0.1869, 0.338], ["O", "2a", 0.478, 0.109, 0.7327]], "relaxed_in": "r²SCAN", "starting_structure": "a measured one from the Crystallography Open Database"}, "values": {"band_gap_by_the_optimally_tuned_hybrid_in_eV": 6.1, "excess_of_the_least_direct_gap_over_the_band_gap_by_the_optimally_tuned_hybrid_in_eV": 0, "tuned_share_of_exact_exchange_at_short_range_in_%": 22.4, "spread_of_the_Wannier_function_that_it's_tuned_on_in_Å²": 1.06}, "notes_on_the_results": {"notes": ["At long range the share is 28.0%, the inverse of the electronic permittivity, which by perturbation theory in r²SCAN is 3.57, the mean of the principal values 3.50, 3.57 and 3.63.", "The share at short range was tuned on a Wannier function of the topmost isolated valence bands (31 per formula unit). Of the functions nearest to O, which make up 93% of the levels near the valence top, it had the highest mean level in a first trial. Its centre is at O, and its spread is 1.06 Å².", "In exact theory, taking an electron out of the highest filled level costs just that level's depth. A solid's bands are too spread out to show whether a hybrid obeys this, so it is asked of the function. In a cell of 44 atoms, with 0.68 eV added for the hole's periodic images, taking the electron out cost 0.02 eV more than the depth at a share of 22%, and 0.36 eV less than the depth at a share of 31%. A straight line through those gives the tuned share, 22.4%. An error of a tenth in the images' term would move that by 1.6 points.", "Band gap in the tuned hybrid, with spin–orbit coupling: 6.10 eV, direct, at Γ. Without the coupling the band gap is the same. The change that the coupling makes was found on a coarser k-mesh."]}, "run_times": {"this_calculation": ["Our DFT code, r²SCAN DFPT permittivity and Born charges with their ground state (22 atoms, 36 k-points, further k-points of its own for the field's response): 12 s on 16 vCPUs (AMD EPYC).", "pydefect, image-charge correction: 2 s on 4 vCPUs (AMD EPYC).", "Our DFT code, PBE0 single point with band energies, 2 runs (22 atoms, bands at 7 k-points): 93 s (12 k-points) and 2.4 min (20 k-points) on 16 vCPUs.", "Our DFT code, range-separated hybrid single point, 2 runs (22 atoms): 48 s (12 k-points) and 63 s (20 k-points) on 16 vCPUs (AMD EPYC).", "Our DFT code, r²SCAN+SOC single point with band energies (22 atoms, 24 k-points, with a search for the band edges over many further k-points): 19 s on 16 vCPUs (AMD EPYC).", "Our DFT code, PBE0+SOC single point with band energies (22 atoms, 12 k-points, bands at 1 k-point): 3.4 min on 32 vCPUs (AMD EPYC)."]}}